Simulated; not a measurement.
{"formula": "AgSc5S8", "space_group": "F-43m", "property": "quasiparticle band gap", "method": {"name": "G₀W₀ from r²SCAN with the DFT code's correction for the incomplete basis, without phonons or spin–orbit coupling, but for the values that name the coupling", "program": "The DFT code, with the basis correction from", "known_error": "In our tests on 29 compounds of Ag, G₀W₀ from r²SCAN with the basis correction and the self-energy's diagonal alone missed 16 measured band gaps by 0.2 eV on average (by 7% in the median) and by 0.4 at worst, and was too wide in 4 and too narrow in 12. It lay from 0.27 eV below to 0.70 eV above the 13 measured optical gaps, which excitons can lower, and differed from them by 9% in the median. Spin–orbit coupling was included in those tests."}, "notes": ["For the gap with spin–orbit coupling, each band edge is moved as the coupling moves it in r²SCAN.", "Excitons absorb light below this gap: by some tens of meV in a covalent semiconductor, by up to several tenths of an eV in an oxide, and by 1 to 4 eV where molecular ions or separate groups, such as NO₂⁻ or VO₄³⁻, hold them."], "structure": {"cell": {"a": 10.731}, "sites": [["Ag", "4a", 0, 0, 0], ["Sc", "4c", 0.25, 0.25, 0.25], ["Sc", "16e", 0.6299, 0.6299, 0.6299], ["S", "16e", 0.3828, 0.3828, 0.3828], ["S", "16e", 0.8654, 0.8654, 0.8654]], "relaxed_in": "r²SCAN", "starting_structure": "a calculated one from the Alexandria database"}, "values": {"band_gap_eV": 2.92, "gap_type": "direct", "valence_top_at": "Γ", "conduction_bottom_at": "Γ", "least_direct_gap_eV": 2.92, "numerical_error_eV": 0.25, "quasiparticle_weight_at_valence_top": 0.75, "quasiparticle_weight_at_conduction_bottom": 0.75, "gap_between_the_same_states_in_r²SCAN_eV": 1.7, "gap_between_the_same_states_with_bare_exchange_eV": 10.2, "band_gap_with_spin_orbit_eV": 2.91, "least_direct_gap_with_spin_orbit_eV": 2.91}, "ground_state": {"method": "r²SCAN", "program": "dft", "energy_above_hull_meV_per_atom": 31, "band_gap_eV": 1.7, "magnetic_order": "none"}, "notes_on_the_results": {"notes": ["On 16 k-points, with the screening and the empty bands cut off at 100 eV, G₀W₀'s gap is an unconverged 2.77 eV between the final edge states. Extrapolating the mesh, from 8 and 16 points, changes that by +0.03 eV. The DFT code's own correction for the incomplete basis, taken from two further runs on that finer mesh, one without it and one with it and with the program's own choice of bands and screening cutoff, changes it by +0.12 eV. The numerical error is about ±0.25 eV, mostly from the basis. The basis's share of that error isn't measured for this crystal, but is taken as 40% of the correction, and at least 0.25 eV.", "The compact d levels of Ag converge very slowly with the basis in GW, so where they form a band edge, the gap rests on the DFT code's correction for that basis, and may be off by a few tenths of an eV.", "Spin–orbit coupling changes r²SCAN's gap by under 0.02 eV.", "As is usual, this G₀W₀ takes only the self-energy's diagonal, and linearises the quasiparticle equation. The weights Z are from the runs without the basis correction.", "The DFT code gives the quasiparticle levels and their correction for the basis, and our own scripts extrapolate them in k-points and interpolate them onto a denser mesh of k-points."]}, "run_times": {"this_property": ["G₀W₀@r²SCAN quasiparticle energies with their ground state, 2 runs (14 atoms, 762 bands, 100 eV screening cutoff): 18 s (2×2×2 k-mesh) and 29 s (16 k-points) on 4 vCPUs (AMD EPYC).", "r²SCAN single point with band energies (14 atoms, 3×3×3 k-mesh, bands at 1 k-point): 6 s on 4 vCPUs (Intel Xeon 6975P-C).", "G₀W₀@r²SCAN quasiparticle energies without the basis correction, with their ground state (14 atoms, 16 k-points, 762 bands, 100 eV screening cutoff): 58 s on 4 vCPUs (Intel Xeon).", "G₀W₀@r²SCAN quasiparticle energies with the basis correction, with their ground state (14 atoms, 16 k-points, 452 bands, 101 eV screening cutoff): 65 s on 4 vCPUs (Intel Xeon).", "r²SCAN+SOC single point with band energies (14 atoms, 3×3×3 k-mesh, with a search for the band edges over many further k-points): 3 s on one H100 GPU.", "Together these used 12 vCPU-minutes and 3 s of an H100."]}}